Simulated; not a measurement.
{"formula": "AgInTeS", "space_group": "Cc", "property": "point defect", "of": {"defect": "Sm on Ag's site"}, "method": {"name": "r²SCAN+rVV10 supercell at one k-point, searched from several starting structures in PBEsol, corrected for its size, and set against HSE06's band edges, with the 4f electrons of Sm held in the core, as many as Sm³⁺ has", "program": "VASP 6.6.1, with our DFT code for the band edges and the permittivity, and pydefect 0.10.1 for the correction", "known_error": "This sort of defect wasn't checked systematically, but donors' levels deeper than 0.1 eV were 0.4 eV from measured ones on average, and anion vacancies' 0.6 eV; any level at which the 4f shell of Sm gains or loses an electron is missing, and so is any charge that needs one; formation energies were 0.5 eV off for Schottky and Frenkel pairs, nearly all in halides, and a like calculation of neutral oxygen vacancies was 0.8 eV off."}, "notes": ["Charges from +2 to 0 were calculated, in a supercell of 48 atoms whose images lie 11.4 Å apart. There, at one mean-value k-point, away from Γ, VASP relaxed twelve defect structures with PBEsol, and then, with r²SCAN+rVV10, the best at each charge that the defect held. A relaxation stops, often at its first step in the second functional, once it is predicted to gain under 4 meV more in the first or 8 meV in the second, and that gain is counted. One that runs out of steps may have up to 50 meV left. The size correction (after Kumagai and Oba) uses a static permittivity of 10.8 to 12.1 by axis.", "Only the nearest neighbours are listed, so longer bonds may be left out.", "The remaining notes are on the crystal's structure and ground state.", "r²SCAN+rVV10 puts Cu's and Ag's filled d levels too high, so such a compound's gap is typically 0.6 to 1.1 eV too narrow, and can close."], "caution": "Some of these results are doubtful; see the notes after them.", "values": {"host_band_gap_eV": 1.15, "stable_charges": [2, 0], "further_charges_may_be_stable": true, "transition_levels": [{"charges": "+2/0", "above_valence_band_eV": 0.97, "below_conduction_band_eV": 0.18}], "formation_energy_with_fermi_level_at_valence_band_top_eV": {"+2": 1.03, "+1": 2.1, "0": 2.98}, "formation_energy_with_fermi_level_in_mid_gap_eV": 2.18, "growth_for_these_energies": {"favours_the_defect": "most", "chemical_potentials_from_elements_at_0_K_eV": {"Sm": -4.99, "Ag": 0.0}, "in_equilibrium_with": ["the phases into which the crystal would decompose, in its place", "elemental Ag", "solid Ag₂Te from the Materials Project", "solid AgIn₅S₈ from the Materials Project", "solid AgInTe₂ from the Materials Project", "solid Sm₃InS₆ from the Materials Project"]}, "capture_of_a_carrier": {"charge_before": 0, "captures": "hole", "zero_phonon_line_eV": 0.87, "relaxation_energy_eV": 0.46, "mean_phonon_energy_meV": 15, "huang_rhys_factor": 30.2, "classical_barrier_to_nonradiative_capture_eV": 0.09, "emission_peak_if_radiative_eV": 0.41, "emission_width_at_300_K_eV": 0.37}}, "structure": {"cell": {"a": 8.691, "b": 8.729, "c": 7.32, "beta": 124.99}, "sites": [["Ag", "4a", 0, 0.1568, 0], ["In", "4a", 0.0345, 0.3861, 0.5001], ["Te", "4a", 0.1433, 0.1172, 0.7469], ["S", "4a", 0.1464, 0.3856, 0.2531]], "relaxed_in": "r²SCAN+rVV10", "starting_structure": "a calculated one from the Open Quantum Materials Database"}, "ground_state": {"method": "r²SCAN+rVV10", "program": "our DFT code", "energy_above_hull_meV_per_atom": 34, "magnetic_order": "none"}, "repeats": [{"of": "the study of a defect", "report": ["With r²SCAN+rVV10, our DFT code recomputed the charge states that are stable or nearly so, on VASP's structures, with other PAW files and elemental energies. The conditions of growth, the permittivity and HSE06's shift of the band edges weren't recomputed. Our DFT code's orbitals weren't examined, so VASP's runs decide which states count, and which of them move with a band edge. The f projector that our DFT code uses for Sm was set by agreement with VASP, so this repeat isn't wholly independent. VASP's values are in brackets. Counting from the valence-band top, it has (+2/0) at 0.99 eV (0.97 eV). The defect's formation energy in mid-gap is 2.13 eV (2.18 eV), and its emission peaks at 0.42 eV (0.41 eV). The band is 0.37 eV wide (0.37 eV) at 300 K, but that keeps the phonons' energy from VASP's forces. The light is that of the transition that was picked from VASP's levels, and its relaxation is 0.47 eV (0.46 eV).", "VASP finds no acceptor level, and the states that our DFT code repeated give none.", "The repeat doesn't remove any doubt that the notes give."], "run_times": {"this_calculation": ["Our DFT code, r²SCAN+rVV10 single point, 5 runs (48 atoms, 1 k-point): from 24 s to 68 s (spin-polarised, charged cell) on 4 vCPUs (Intel Xeon), summing to 3.8 min.", "pydefect, finite-size charge corrections, 3 runs: 1 to 2 s each on 4 vCPUs (AMD EPYC), summing to 5 s.", "Our DFT code, r²SCAN+rVV10 single point with band energies, 2 runs (8 atoms, 80 k-points): 16 s (bands at 4 k-points) and 20 s (bands at 26 k-points) on 4 vCPUs (Intel Xeon).", "Together these used 18 vCPU-minutes."]}}], "notes_on_the_results": {"notes": ["Aligned by the mean electrostatic potential, HSE06's valence-band top lies 0.32 eV below r²SCAN+rVV10's, and its conduction-band bottom 0.19 eV above r²SCAN+rVV10's, whose gap is 0.64 eV with the supercell's settings. These values leave out spin–orbit coupling, which narrows the ground state's gap by 0.05 eV. Unless it is said below, a deep level stays put while those edges move, so its depth changes by that edge's shift.", "The level (+2/0) takes more than one electron at once (negative U), and there the charge +1 lies 0.10 eV higher.", "At a charge of +2, it has 2 S at 2.66 to 2.70 Å and 2 Te at 3.04 to 3.17 Å, where Ag had 2 S at 2.52 to 2.55 Å and 2 Te at 2.78 to 2.82 Å, and lies 0.7 Å off the site. At a charge of 0, it has 2 S at 2.62 to 2.73 Å, 2 Te at 3.12 to 3.23 Å and 1 In at 3.16 Å, where Ag had 2 S at 2.52 to 2.55 Å and 2 Te at 2.78 to 2.82 Å, and lies 0.9 Å off the site, and one S atom has moved 1.0 Å away from the defect's site.", "The competing phases have Sm only as trivalent, so a real phase with another valence could raise the defect's least cost. These energies put the crystal 34 meV per atom above its competing phases of other formulas, so it is taken as level with them, which narrows the chemical potentials' range or fixes them.", "At a charge of 0 the defect can capture a hole from the valence-band top, which frees 0.87 eV. The atoms then move, by 8.9 amu^½ Å in mass-weighted distance, and give 0.46 eV to phonons, so the emission peaks at 0.41 eV. Of that relaxation, 0.05 eV is the correction for the cell's size, mostly for the ions' polarisation beyond it. The motion and its forces are only those within the cell. By the forces that set off that motion, the phonons' mean energy is 15 meV, and so the Huang–Rhys factor is 30. That makes the band 0.20 eV wide at half its height in the cold, and 0.37 eV at 300 K. The two states' parabolas cross 0.09 eV up, which is the classical barrier to capture without light. Any error in HSE06's gap passes into these energies. This capture is at the level (+1/0), 0.87 eV above the valence-band top and 0.28 eV below the conduction-band bottom. That isn't among the levels above, since the state at a charge of +1 misses being stable by 0.10 eV where it comes nearest. In that state, with one unpaired electron and 78% of the atoms' spin on one In, one Sm, two S and one Te, it has 2 S at 2.68 Å and 2 Te at 3.08 to 3.27 Å, where Ag had 2 S at 2.52 to 2.55 Å and 2 Te at 2.78 to 2.82 Å, and lies 0.9 Å off the site. Stiff modes rule the phonons' mean energy, so the Huang–Rhys factor is a lower bound. This isn't the light of a transition within Sm's own d or f shells, which wasn't calculated. In our tests in GaN, this method's emission peaks were 0.15 to 0.9 eV too low.", "At a charge of 0 at least one starting structure didn't settle, or rearranged the whole cell, and is left out. The 4f electrons of Sm are held in the core, so any band edge, level or trapping that they would bring is left out. No run was made at a negative charge, since the search stops where PBEsol shows no level of the defect's own for more electrons, so such a state isn't ruled out.", "These further numbers aren't settled. At a charge of +1 the search for a trapped electron found one that is bound by 0.09 eV, but only 23% of it lies on its leading atom. The distortion that traps the electron costs 0.66 eV, so that its light would peak at 0.40 eV."]}, "run_times": {"this_property": ["Our DFT code, r²SCAN single point, 2 runs (8 atoms): 7 s (45 k-points) and 15 s (180 k-points) on 4 vCPUs (AMD EPYC).", "Our DFT code, r²SCAN single point with band energies (8 atoms, 5×5×5 k-mesh, bands at 171 k-points): 21 s on 16 vCPUs (AMD EPYC).", "Our DFT code, r²SCAN single point with band energies (8 atoms, 5×5×5 k-mesh, bands at 5 k-points): 23 s on 4 vCPUs (AMD EPYC).", "Our DFT code, HSE06 single point with band energies (8 atoms, 75 k-points, bands at 1 k-point): 2.2 min on 16 vCPUs (AMD EPYC).", "Our DFT code, HSE06 single point (8 atoms, 75 k-points): 1.8 min on 16 vCPUs (AMD EPYC).", "Our DFT code, r²SCAN single point with band energies (8 atoms, 80 k-points, bands at 4 k-points): 12 s on 4 vCPUs (AMD EPYC).", "Our DFT code, r²SCAN DFPT Γ-point phonons, permittivity and Born charges with their ground state (8 atoms, 180 k-points, further k-points of its own for the field's response): 2.6 min on 16 vCPUs (AMD EPYC).", "pydefect, finite-size charge corrections, 21 runs: 2 to 3 s each on 4 vCPUs (Intel Xeon), summing to 44 s.", "Its runs, timed or not, include those on the perfect crystal, and any on an element, but not those behind its hull of competing phases."]}}